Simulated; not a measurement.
{"formula": "LiTi2O4", "space_group": "Fd-3m", "property": "the electronic and static permittivities, Born charges and optical vibrations at Γ", "method": {"name": "the dielectric response, starting from the crystal as relaxed in B3LYP", "program": "Our DFT code for the ground state", "in_general": "Perturbation theory gives the electronic permittivity and, except in most magnets, the Born charges. Where it can't take the ground state's functional, another stands in. Harmonic vibrations give the ions' part. Against measurements, r²SCAN's electronic permittivity was typically 5% off (HSE06's 2%), at worst 31% high or 66% low, and the top frequency 3%. Across 120 crystals, r²SCAN's static permittivity was typically 4% off below 20, and 21% above. Our DFT code gives the electrons' response and force constants. A repeat uses VASP. Our own scripts take slopes where runs give only forces or Berry phases, impose symmetry and sum rules, find the modes, and apply Gonze and Lee's formulas."}, "values": {"electronic_permittivity": null, "static_permittivity": null, "refractive_index": null, "birefringence": null, "lowest_optical_vibration_at_Γ_in_cm⁻¹": null, "highest_vibration_at_Γ_without_the_longitudinal_shift_in_cm⁻¹": null, "highest_vibration_at_Γ_with_the_longitudinal_shift_in_cm⁻¹": null}, "structure": {"origin_choice": 2, "cell": {"a": 8.485}, "sites": [["Li", "8a", 0.125, 0.125, 0.125], ["Ti", "16d", 0.5, 0.5, 0.5], ["O", "32e", 0.2635, 0.2635, 0.2635]], "relaxed_in": "B3LYP", "starting_structure": "a measured one from the Crystallography Open Database"}, "notes_on_the_results": {"notes": ["Permittivity: no result. Its electrons found their state only from a start with a U, so the response's own runs could settle in another."]}}